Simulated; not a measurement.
{"formula": "IrSiS", "space_group": "P2_1/c", "property": "band gap's change with temperature", "method": {"name": "the non-adiabatic theory of Allen, Heine and Cardona, with r²SCAN's electrons and harmonic phonons from displaced atoms in a supercell, and a learned potential's thermal expansion", "program": "VASP 6.6.1, with our DFT code for the Born charges, the electronic permittivity and the expansion's effect on the gap; UPET 0.3.1 for the learned potentials; phonopy 4.13.0 to test the phonons; and our own scripts for the force constants, the longest polar waves, Fröhlich's estimate and the expansion", "known_error": "In our tests on tetrahedral group IV, III–V and II–VI semiconductors, 12 slopes near 300 K were typically 12% off measurement, mostly too gentle, and 15 zero-point shifts 40% off (most against the values in Miglio et al., arXiv:2011.12765), mostly too large in size, but other crystals may err far more: in LiH the method missed nearly all of the gap's measured fall from 0 to 300 K."}, "notes": ["Each shift, and each change of the cell, is from the static crystal, whose atoms are at rest. A band edge's shift is positive upward in energy. The edges' wave vectors are the ground state's, and a real or warm crystal may order its valleys otherwise. Excitons, spin–orbit coupling and the phonons' anharmonicity are left out.", "The thermal expansion is by the quasi-harmonic approximation to first order, in the learned potential PET-OMAD, on a structure that the potential relaxed and DFT didn't. Its strains are put on the cell that is given, and DFT gives their effect on the gap.", "Such potentials' expansions are typically 10 to 20% off measurement, and sometimes far more, and they often err on which axis expands more.", "The phonons were calculated in one supercell, of 96 atoms and with one wave vector for its electrons, and interpolated to a mesh of 12×12×12, with a correction for longer polar waves.", "With Ir, spin–orbit coupling can change an edge and its shift.", "Fröhlich's binding, αħω, is what the field of the polar phonons alone would give a carrier at its band edge, and is only for comparison. Its mass is the square of the mean of √m over directions and over the edge's bands, a polar phonon's energy from the edge.", "A band edge's k is in the reciprocal vectors of the cell that is given.", "The gap at 300 K is the ground state's gap without spin–orbit coupling plus the shift, so it has that gap's error.", "The remaining notes are on the crystal's structure and ground state.", "The gap in r²SCAN is typically 20 to 30% too narrow, by our tests."], "caution": "Some of these results are doubtful; see the notes after them.", "values": {"slope_at_300_K_meV_per_K": -0.4, "zero_point_shift_meV": -91, "shift_at_300_K_meV": -164, "change_from_0_to_300_K_meV": -73, "band_gap_at_300_K_in_r²SCAN_eV": 1.12, "by_vibrations_at_a_fixed_lattice": {"slope_at_300_K_meV_per_K": -0.41, "zero_point_shift_meV": -91, "shift_at_300_K_meV": -166}, "by_thermal_expansion": {"slope_at_300_K_meV_per_K": 0.01, "zero_point_shift_meV": 0, "shift_at_300_K_meV": 2}, "valence_edge_at_a_fixed_lattice": {"at": "the zone-boundary point k = (0, 0.5, 0.5)", "slope_at_300_K_meV_per_K": 0.15, "zero_point_shift_meV": 40, "shift_at_300_K_meV": 65}, "conduction_edge_at_a_fixed_lattice": {"at": "Γ", "slope_at_300_K_meV_per_K": -0.26, "zero_point_shift_meV": -52, "shift_at_300_K_meV": -101}, "frohlich_coupling": {"hole": 0.18, "electron": 0.32}, "frohlich_binding_meV": {"hole": 9, "electron": 16}, "frohlich_mass_m_e": {"hole": 0.47, "electron": 1.5}, "mean_electronic_permittivity": 13.2, "mean_static_permittivity": 16.5, "mean_polar_phonon_meV": 49, "mean_phonon_meV": 35, "rms_displacement_along_one_axis_pm": {"Si": {"0 K": 4.2, "300 K": 6.0}, "S": {"0 K": 4.3, "300 K": 6.1}, "Ir": {"0 K": 2.6, "300 K": 5.1}}, "volume_change_in_a_learned_potential_percent": {"0 K": 0.42, "300 K": 0.67}, "axes_change_at_300_K_in_a_learned_potential_percent": {"a": 0.13, "b": 0.25, "c": 0.36}}, "structure": {"cell": {"a": 5.861, "b": 5.896, "c": 5.954, "beta": 111.6}, "sites": [["Ir", "4e", 0.2283, 0.005, 0.2079], ["Si", "4e", 0.1606, 0.1304, 0.8164], ["S", "4e", 0.3392, 0.6126, 0.1355]], "relaxed_in": "r²SCAN", "starting_structure": "a guess, made by putting other elements into another crystal's structure, and relaxing or resizing it with learned potentials"}, "ground_state": {"method": "r²SCAN", "program": "our DFT code", "energy_above_hull_meV_per_atom": 0, "band_gap_eV": 1.29, "band_gap_with_spin_orbit_eV": 1.21, "magnetic_order": "none"}, "notes_on_the_results": {"notes": ["A second learned potential, PET-MAD, gives its own expansion, likewise of a structure that it relaxed, which moves the gap by +1 meV at 0 K and +1 meV at 300 K, with a slope of 0.000 meV/K.", "Halving that mesh moves the shifts at 0 and 300 K by 4 and 1 meV, and the slope by 0.01 meV/K.", "Another valley lies close to the valence edge, and may shift differently.", "Another valley lies close to the conduction edge, and may shift differently.", "In VASP's runs for the vibrations, the gap between the wave vectors of the ground state's edges is 1.28 eV before any shift."]}, "run_times": {"this_property": ["Our DFT code, r²SCAN single point, 8 runs (12 atoms): from 7 s (128 k-points) to 34 s (192 k-points) on 4 vCPUs, summing to 2.8 min.", "Our DFT code, r²SCAN DFPT permittivity and Born charges with their ground state (12 atoms, 128 k-points, further k-points of its own for the field's response): 67 s on 16 vCPUs (AMD EPYC).", "The learned potential PET-OMAD, relaxation, and quasi-harmonic phonons in supercells (12-atom unit cell): 2.5 min on 4 vCPUs (AMD EPYC).", "Our DFT code, r²SCAN single point with band energies, 11 runs (12 atoms, 48 k-points): from 8 s (bands at 15 k-points) to 18 s (bands at 59 k-points) on 4 vCPUs, summing to 2.5 min.", "The learned potential PET-MAD, relaxation, and quasi-harmonic phonons in supercells (12-atom unit cell): 2.3 min on 4 vCPUs (AMD EPYC)."]}}